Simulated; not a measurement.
{"formula": "NiO2", "space_group": "P6_3mc", "property": "relaxed structure and formation energy", "method": {"name": "r²SCAN+U+rVV10 (U = 2.4 eV on Ni)", "program": "dft", "known_error": "On oxides and halides with a U in our tests, it missed measured formation enthalpies by 0.03 eV per atom and volumes by 2% on average. Its competing phases and elements may have used any of our builds. Put on one zero, their energies agreed within 0.13 meV per atom in nine of ten, but about one magnetic run in fifty ended in another state."}, "notes": ["A learned potential took the relaxation's first steps, and DFT finished it. No distortion of lower symmetry was looked for, except any that an order of spins or orbitals brings, so the crystal may be unstable against one.", "The hull is built from a list of measured and predicted phases of these elements, in the same method. Most of those were relaxed by a learned potential and then loosely by DFT, which in a few left the potential's cell as it was.", "The energies of the metals with a U, and of O₂, F₂ and Cl₂, each have a shift that is fitted to measured formation enthalpies.", "A label such as O1 counts that element's sites, in the structure's order.", "The formation energy is relative to Ni's fitted energy and O₂'s fitted energy.", "In a compound of low-spin Fe, Co or Ni without moments, the gap in r²SCAN+U+rVV10 can be too wide as well as too narrow."], "caution": "Some of these results are doubtful; see the notes after them.", "structure": {"cell": {"a": 2.77, "c": 8.703}, "sites": [["Ni", "2b", "1/3", "2/3", 0], ["O", "2a", 0, 0, 0.1085], ["O", "2b", "1/3", "2/3", 0.3916]], "relaxed_in": "r²SCAN+U+rVV10 (U = 2.4 eV on Ni)", "before_relaxation": {"source": "a calculated one from the Alexandria database", "space_group": "P6_3mc", "cell": {"a": 2.8, "c": 9.342}, "sites": [["Ni", "2b", "1/3", "2/3", 0], ["O", "2a", 0, 0, 0.1018], ["O", "2b", "1/3", "2/3", 0.3983]]}}, "values": {"formation_energy_eV_per_atom": -0.67, "energy_above_hull_meV_per_atom": 155, "band_gap_eV": 1.52, "gap_is_direct": false, "least_direct_gap_eV": 1.73, "density_g_per_cm3": 5.21, "volume_Å3_per_atom": 9.64, "magnetic_order": "none", "dimensions_of_bonding": 2, "is_polar": true, "nearest_neighbours_Å": {"Ni–O": 1.86}, "neighbours": {"Ni": "6 O at 1.86 Å [NiO₆ octahedron, angles 84 to 96°]", "O1": "3 Ni at 1.86 Å", "O2": "3 Ni at 1.86 Å"}, "shortest_distances_of_other_pairs_Å": {"Ni–Ni": 2.77}, "lowest_mixture_of_other_formulas": [{"formula": "Ni7O8", "space_group": "Fm-3m", "share_of_atoms": 0.714, "formation_energy_eV_per_atom": -1.155, "structure_is_from": "our own calculations"}, {"formula": "O2", "share_of_atoms": 0.286}], "energy_above_that_mixture_meV_per_atom": 155}, "notes_on_the_results": {"notes": ["Through its 6 O, Ni shares edges with 6 Ni.", "The strongest bonds, judged by their lengths, form layers, and the shortest contact between those is O–O at 2.94 Å.", "Another structure of this formula, one from the Materials Project in space group R-3m, is level with the crystal, and has nearly the same volume.", "No moments survive from a start with parallel spins.", "Occupations of the d shells' natural orbitals, out of 1 for each spin, with U = 2.4 eV on Ni: Ni, 0.99 × 3, 0.54 × 2 in both spins.", "The band gap is indirect, from a point near k = (0.11, 0.07, 0) to a point near k = (0.28, 0, 0). The least direct gap lies at a point near k = (0.25, 0, 0). Here k is in the reciprocal axes of the conventional cell."]}, "run_times": {"relaxation_and_ground_state": ["The learned potential PET-OMat, first guess at the structure, which DFT may not use (6 atoms): 10 s on 4 vCPUs (AMD EPYC).", "r²SCAN+U+rVV10 single point, 2 runs (6 atoms, 192 k-points, spin-polarised): 9 to 10 s each on 4 vCPUs (AMD EPYC).", "r²SCAN+U+rVV10 relaxation, 3 runs (6 atoms): from 7 s (192 k-points, 2 steps) to 15 s (192 k-points, 9 steps) on 4 vCPUs (AMD EPYC), summing to 33 s.", "r²SCAN+U+rVV10 single point with band energies, 2 runs (6 atoms, 845 k-points): 7 s (bands at 25 k-points) and 13 s (bands at 103 k-points) on 4 vCPUs (AMD EPYC).", "Together these used 5.5 vCPU-minutes."]}}